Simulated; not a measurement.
{"formula": "Pt2PdAl", "space_group": "P4/mbm", "property": "electric field gradients and quadrupole couplings", "method": {"name": "r²SCAN", "program": "our DFT code", "known_error": "These runs use's own PAW data, which differ from the ground state's."}, "notes": ["The gradients are for atoms at rest. Vzz is the tensor's principal value of largest size. A coupling is the size of eQVzz/h, for the isotope's tabulated quadrupole moment Q (Stone, IAEA, INDC(NDS)-0833, 2021).", "Spin–orbit coupling is left out, which can move the gradients at and beside Pt. In our tests it moved some heavy elements' by next to nothing, and Bi's in Bi₂Se₃ by over half.", "We haven't compared a gradient at Pt with measurement, so the known error doesn't cover it."], "caution": "Some of these results are doubtful; see the notes after them.", "structure": {"cell": {"a": 5.37, "c": 4.104}, "sites": [["Pt", "4g", 0.1906, 0.6906, 0], ["Pd", "2b", 0, 0, 0.5], ["Al", "2c", 0, 0.5, 0.5]], "relaxed_in": "r²SCAN", "starting_structure": "a calculated one from the Alexandria database"}, "values": {"sites": {"Pt": {"Vzz_1e21_V_per_m2": -6.65, "asymmetry": 0.76, "Vzz_axis": "at right angles to c"}, "Pd": {"Vzz_1e21_V_per_m2": -6.91, "asymmetry": 0.0, "isotope": "105Pd", "quadrupole_coupling_size_MHz": 110, "highest_NQR_line_MHz": 33.1}, "Al": {"Vzz_1e21_V_per_m2": 3.42, "asymmetry": 0.3, "isotope": "27Al", "quadrupole_coupling_size_MHz": 12.1, "highest_NQR_line_MHz": 3.58}}}, "ground_state": {"method": "r²SCAN", "program": "our DFT code", "energy_above_hull_meV_per_atom": 20, "magnetic_order": "none"}, "notes_on_the_results": {"notes": ["By Löwdin's projections in our DFT code, Pt's d orbitals hold 9.03 electrons, and dxy + dx²−y² − (dxz + dyz)/2 − dz² is −0.03, with z along the axis of Vzz. These counts move charge from anions to cations, so they compare only between sites with like neighbours, and to about 0.03 electron. A positive imbalance makes Vzz more positive, but uneven p orbitals, which aren't counted, often outweigh it.", "The gradient at Pt and Pd is what is left of large parts that cancel. In our repeats of gradients over 0.3 × 10²¹ V/m² that passed our other checks, our DFT code's and VASP's sizes differed by over a quarter at 3 of 36 sites of Pd.", "At Pd and Al, a coarser mesh of k-points may change the gradient by up to a quarter, or by 0.04 × 10²¹ V/m² where it is small.", "The remaining notes are on the crystal's structure and ground state.", "Another structure of this formula, one from Alexandria in space group Fmmm, lies 16 meV per atom below the crystal."]}, "run_times": {"this_property": ["Our DFT code, r²SCAN single point with electric field gradients (8 atoms, 3,380 k-points): 38 s on 4 vCPUs (Intel Xeon).", "Our DFT code, r²SCAN single point with electric field gradients on a coarser k-mesh as a check (8 atoms, 1,568 k-points): 68 s on 4 vCPUs (Intel Xeon).", "Our DFT code, r²SCAN single point (8 atoms, 768 k-points): 21 s on 4 vCPUs (AMD EPYC).", "Together these used 8.5 vCPU-minutes."]}}